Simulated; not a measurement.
{"formula": "Ca3NiZn3", "space_group": "C2/m", "property": "optical response and colour of a metal", "method": {"name": "r²SCAN", "program": "dft", "known_error": "In our tests on 21 metals, its reflectance near 633 nm missed the measured one by 4 percentage points in the median, but by 19 to 28 in copper, TiN and AuAl₂, and in an earlier test by 38 in VN."}, "notes": ["The spectrum is that of independent particles, without local fields or spin–orbit coupling. The free electrons' damping isn't calculated, but taken as 0.1 eV. The transitions between bands are smeared by 0.1 eV, and their lifetimes, which would smooth peaks and dips, are left out.", "A reflectance is a flat surface's at normal incidence, and the colour is that of its mirror reflection in daylight. They and ε are means over polarisations. The film is free-standing and has that mean ε, and the sunlight is AM1.5G. The sphere is far smaller than the wavelength, and a value for a range is a mean over photon energy.", "The lowest plasmon is taken as the first energy at which ε₁ rises through zero with an ε₂ under 2, or under 5 if that zero is sharp. The strongest peak of energy loss can lie far higher. Over 8 eV ε₁ often grazes zero, so the plasmon can be many eV wide, and another zero could have counted. Its energy hasn't been tested against measurement."], "structure": {"cell": {"a": 10.875, "b": 4.126, "c": 14.952, "beta": 107.12}, "sites": [["Ca", "4i", 0.0191, 0, 0.3882], ["Ca", "4i", 0.111, 0, 0.9202], ["Ca", "4i", 0.2502, 0, 0.2416], ["Ni", "4i", 0.2752, 0, 0.6157], ["Zn", "4i", 0.3164, 0, 0.462], ["Zn", "4i", 0.4043, 0, 0.9214], ["Zn", "4i", 0.4503, 0, 0.7616]], "relaxed_in": "r²SCAN", "starting_structure": "a calculated one from the Alexandria database"}, "values": {"unscreened_plasma_energy_of_free_electrons_eV": 3.5, "least_unscreened_plasma_energy_over_polarisations_eV": 2.71, "polarisation_of_plasmon_and_onset": "in the direction in which the crystal conducts best", "lowest_plasmon_eV": 11.05, "interband_onset_eV": null, "reflectance_percent": {"450 nm": 61, "550 nm": 65, "633 nm": 65, "650 nm": 66}, "permittivity_at_633_nm": {"ε1": -8.9, "ε2": 12}, "interband_ε2": {"0.5 eV": 84, "0.75 eV": 42, "1 eV": 31, "1.25 eV": 22, "1.5 eV": 19, "2 eV": 11, "3 eV": 5.4, "5 eV": 2.9}, "plasmonic_quality_−ε1/ε2_at_633_nm": 0.76, "colour_CIELAB": {"L*": 84, "a*": -2, "b*": 3, "C*": 3}, "sunlight_absorbed_by_an_opaque_piece_percent": 31, "daylight_through_a_10_nm_film_percent": 36, "width_of_hyperbolic_range_eV": 0.0, "absorption_of_a_small_sphere_in_water_um2_per_um3": {"400 to 700 nm": 29, "700 to 1350 nm": 5.2}, "mean_interband_ε2_from_800_to_2500_nm": 34}, "ground_state": {"method": "r²SCAN", "program": "dft", "energy_above_hull_meV_per_atom": 11, "magnetic_order": "none"}, "notes_on_the_results": {"notes": ["The free electrons' plasma energy is 3.50 eV (4.0 along b, 3.6 nearly perpendicular to the ab plane and 2.7 at 4° from a). The plasmon is given for light polarised in the direction in which the crystal conducts best. That polarisation's ε₁ first rises through zero at 4.72 eV, but with an ε₂ of 2.6 that is too damped to count as a plasmon. With such a loss a zero counts only if its width is under a fifth of its energy, and this one's width is 2.44 eV. The lowest zero that is sharp, or has little loss, is the plasmon at 11.05 eV.", "Up to 8 eV, the mean ε₂ of the transitions between bands has a local peak of 3.4 at 6.2 eV. For light polarised in the direction in which the crystal conducts best, the ε₂ of the transitions between bands is already over 1 at 0.3 eV, the lowest energy that is looked at, so no onset is given. A clear window, in which it stays under 1 just above the plasmon, is looked for only where the plasmon lies under 5 eV.", "At 633 nm, by axis, ε is −13 + 11i nearly perpendicular to the ab plane, −9.4 + 10i along b and −4.4 + 13i at 10° from a. Depending on the polarisation, the reflectance runs from 55 to 72%, a contrast of 17 points.", "Between 0.5 and 5 eV, a small sphere of it in water absorbs with its most prominent peak at 4.04 eV, where its cross-section for each volume is 105 μm² per μm³ and ε is −1.9 + 2.8i for the polarisation that absorbs most. The sphere's plasmon needs ε₁ near −3.5 and a small ε₂.", "From 4.73 eV to 5.26 eV, ε₁ is negative for one polarisation and positive for another, and that is the widest of several such stretches. But to count as hyperbolic it has to be larger in size than ε₂ in both, and no such range is 0.05 eV wide. Within that stretch it comes nearest at 4.96 eV, where ε is −1.4 + 2.6i at 33° from a and 0.45 + 3.1i along b."]}, "run_times": {"this_property": ["r²SCAN single point with independent-particle optics (14 atoms, 225 k-points, 216 bands, k·p interpolation between the k-points): 2.9 min on 16 vCPUs (AMD EPYC)."]}}